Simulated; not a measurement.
{"formula": "Nb2Co3Ir3", "space_group": "Pm", "property": "altermagnetism and spin splitting", "method": {"name": "r²SCAN", "program": "dft", "known_error": "Its classing of a given order agreed with a second analysis for all 137 antiferromagnets in our tests, so it is as sure as the calculated order and structure."}, "notes": ["The values leave out spin–orbit coupling.", "The remaining notes are on the crystal's structure and ground state.", "r²SCAN puts the magnetic metals Cr, Fe and Co too low in energy beside many of their compounds, so one that has been made can seem unstable, most of all where that element is among its competing phases.", "r²SCAN can give a metal moments that are too large, or that the real one lacks, and can choose the wrong order."], "structure": {"cell": {"a": 5.387, "b": 4.343, "c": 5.401, "beta": 119.8}, "sites": [["Nb", "1a", 0, 0, 0], ["Nb", "1b", 0.3277, 0.5, 0.6626], ["Co", "1a", 0.5021, 0, 0.0049], ["Co", "1a", 0.9903, 0, 0.493], ["Co", "1b", 0.342, 0.5, 0.1708], ["Ir", "1a", 0.4929, 0, 0.4793], ["Ir", "1b", 0.8153, 0.5, 0.1628], ["Ir", "1b", 0.8351, 0.5, 0.6567]], "relaxed_in": "r²SCAN", "starting_structure": "a calculated one from the Open Quantum Materials Database"}, "values": {"is_altermagnet": false, "largest_spin_moment_within_a_sphere_μB": 1.55}, "ground_state": {"method": "r²SCAN", "program": "dft", "energy_above_hull_meV_per_atom": 14, "magnetic_order": "antiferromagnetic"}, "notes_on_the_results": {"notes": ["In the calculated order, spins are opposed in all of the Co1–Co2 pairs at 2.64 Å and in all of the Co1–Co3 pairs at 2.65 Å. An element's sites are numbered as they come in the structure. The real crystal's pattern can be another.", "It isn't an altermagnet, since a translation takes one spin's atoms to the other's, which makes the two spins' bands the same at every k-point. None of the orders that were searched is one."]}}